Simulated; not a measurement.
{"material": "amorphous SiO₂/largely crystalline HfO₂ with an oxide layer of Po", "family": "dipole layers between amorphous silica and largely crystalline hafnia", "design": {"dopant": "Po", "codopant": null, "share": 50}, "added_cations_1e14_per_cm2": {"Po": 7.26}, "method": "Learned potentials made this structure. NEP89 quenched the two films, and PET-MAD relaxed them, and then, with every mass set to 25 u, melted the middle of the stack at 5000 K, held it at 3200 K for 4.5 ps, cooled it to 1400 K in 9 ps and then to 100 K, and relaxed it. r²SCAN at 500 eV (PAW, Γ point, dipole correction) then relaxed it for up to 12 steps, towards 0.12 eV/Å. Atoms tagged 0 stayed where the potentials put them, and those tagged 2 moved as one body. The undoped stacks' and crystalline oxides' values were calculated beforehand in the DFT code, with the same PAW files. A threshold shift is the vacuum step of a blank, which is the same stack with a layer of HfO₂, less this stack's.", "check_against_measurements": "This method missed its check: for six elements, differences between mean shifts were 0.32 V off, where 0.25 was allowed and predicting no change gives 0.44. That supports a large change's direction, and not its size. The other quantities are unchecked. No measured shift was compared for Po.", "limits": "There is no silicon channel, gate metal or fixed charge, and the layer was put at the interface by hand. The potentials have no explicit long-range electrostatics. PET-MAD's energies favour large dipoles more than r²SCAN's do, so it probably exaggerates differences between layers. The slab's free faces can set its gap. The melt's height is fixed by an assumed volume for each oxide, which the added thickness mostly repeats.", "note": "This is one small glass. Its step scatters from glass to glass by 0.6 to 1.2 V, depending on the layer, so only the mean of many is a prediction. A state's shares are as the DFT code divides it among the atoms, and another division would give other shares.", "zero_of_the_shifts": "The blank only adds HfO₂ to HfO₂, which should shift nothing, yet its vacuum step lies 0.26 ± 0.05 V from that of the stack with no layer, for an unknown cause. So the zero of these shifts is unsure by about that much, and those from the blank were mostly more negative than the measured ones.", "threshold_shift_of_all_cells_V": {"mean": -0.785, "standard_error": 0.059, "cells": 126, "mean_from_the_stack_with_no_layer": -0.517}, "r2SCAN": {"vacuum_step_hafnia_less_silica_eV": -0.238, "slab_gap_eV": 2.996, "highest_filled_state_shares": {"O": 0.87, "Si": 0.02, "Hf": 0.01, "Po": 0.09}, "lowest_empty_state_shares": {"O": 0.5, "Si": 0.04, "Hf": 0.0, "Po": 0.45}, "threshold_shift_V": -1.387, "largest_force_left_eV_per_angstrom": 0.088, "dopants": {"Po": {"effective_coordination_number": 4.35, "oxygen_bond_angstrom": 2.126, "share_of_its_oxygens_on_Si": 0.23, "share_of_its_oxygens_on_Hf": 0.63}}, "Si_O_Si_bridges": 44, "oxygens_on_one_Si": 8, "O_O_bonds": 0}, "structure_from_the_learned_potentials": {"cell_angstrom": [10.5, 10.5, 30.0], "elements": "O Si O O O O O O O O O O O Si Si Si O O Si Si O O O O Si Si O Si Si O Si O Si O O O O Si O Si Si O O O Si O O O O O Si O O O O O O O Si O Si O Si O O Si Si Si Si O O O O Hf O O O Hf O O O Hf O O Hf O O Hf Hf O O Hf O O O O Hf O O O O Hf Hf O Hf O Hf Hf O Hf O O O Hf O O Hf O O Hf O O O Hf Hf O Hf O O O O Hf Hf O O Hf O O O O O Hf O O Po O O O O Po O O O O O Po O Po O Po Po O O O O Po O Po", "tags": "100110001110111100110010000011100110110001111101011010011110000111001100121121222111221122211111122121222221211212221121221121112212211221112221111111111111111111111111", "positions_angstrom": [[8.968, 9.342, 12.897], [8.002, 7.991, 6.225], [7.133, 3.147, 7.596], [7.911, 6.499, 9.586], [0.752, 4.434, 9.715], [8.863, 3.274, 5.688], [6.727, 7.056, 5.839], [1.797, 2.548, 8.675], [9.553, 5.966, 14.715], [1.424, 6.223, 13.565], [2.095, 6.193, 11.078], [3.029, 1.208, 6.761], [10.489, 2.073, 13.43], [5.807, 10.202, 12.295], [9.854, 2.973, 12.233], [2.688, 6.415, 12.584], [7.755, 9.486, 5.564], [6.931, 1.698, 5.34], [4.696, 4.578, 11.448], [2.248, 8.93, 11.649], [6.109, 5.636, 7.972], [7.339, 0.576, 7.7], [9.522, 6.84, 12.278], [2.779, 5.827, 8.577], [5.842, 5.8, 6.384], [6.678, 1.872, 8.467], [9.803, 2.257, 8.144], [6.895, 0.259, 6.141], [4.506, 8.973, 9.688], [3.09, 7.992, 12.692], [10.335, 5.877, 13.304], [10.271, 7.116, 8.356], [10.006, 3.238, 6.826], [2.523, 2.64, 12.837], [7.048, 2.16, 9.984], [5.298, 10.439, 6.143], [5.785, 5.392, 10.605], [6.936, 2.352, 11.583], [10.113, 4.796, 7.272], [2.876, 5.554, 6.977], [8.895, 7.682, 9.015], [6.909, 0.886, 12.227], [10.365, 2.311, 10.794], [5.272, 9.99, 10.729], [9.643, 8.409, 11.82], [2.101, 0.024, 11.951], [8.03, 8.326, 7.81], [3.452, 4.093, 10.462], [1.516, 6.285, 6.392], [3.026, 8.708, 10.244], [1.474, 2.358, 14.095], [4.183, 9.732, 8.309], [5.51, 3.19, 11.892], [0.881, 2.665, 6.176], [4.234, 6.1, 6.254], [9.102, 8.647, 10.274], [0.733, 8.534, 11.597], [1.878, 1.218, 15.117], [2.226, 5.106, 9.923], [3.01, 3.944, 6.784], [10.464, 6.344, 6.933], [6.355, 4.455, 5.569], [4.367, 0.51, 7.347], [8.235, 3.066, 12.178], [1.524, 3.82, 14.771], [6.321, 6.331, 9.409], [2.219, 2.569, 7.095], [7.271, 3.165, 5.984], [0.338, 2.877, 9.361], [5.446, 7.699, 9.466], [9.401, 7.14, 5.926], [5.075, 1.674, 8.249], [9.402, 4.51, 18.837], [9.201, 10.025, 24.233], [9.327, 7.194, 19.034], [3.918, 4.707, 20.794], [5.701, 8.562, 22.839], [9.286, 5.804, 20.548], [2.201, 0.785, 22.653], [2.202, 3.31, 22.841], [7.452, 0.819, 24.608], [7.565, 8.384, 19.353], [0.458, 9.89, 20.463], [7.289, 4.784, 16.873], [7.45, 7.443, 23.129], [3.949, 6.07, 24.6], [8.126, 10.264, 16.041], [3.875, 3.231, 19.375], [2.202, 10.027, 24.234], [3.952, 8.877, 24.66], [9.199, 0.779, 22.65], [5.826, 0.65, 20.513], [7.483, 1.848, 20.94], [7.866, 7.466, 16.862], [7.524, 7.18, 21.021], [7.41, 4.744, 20.493], [6.055, 0.19, 16.898], [3.951, 0.819, 24.604], [2.201, 8.56, 22.842], [3.965, 1.919, 21.026], [5.702, 6.036, 22.648], [2.073, 5.891, 20.556], [3.951, 2.194, 23.133], [9.201, 3.305, 22.844], [5.701, 4.779, 24.229], [7.448, 3.629, 24.659], [3.95, 7.446, 23.131], [0.432, 3.201, 19.273], [7.45, 8.877, 24.656], [0.368, 8.878, 18.503], [5.389, 4.558, 18.768], [0.452, 3.626, 24.659], [0.819, 2.893, 17.238], [5.702, 10.028, 24.233], [9.203, 8.556, 22.841], [0.448, 6.067, 24.609], [9.154, 0.535, 20.47], [2.276, 9.902, 18.603], [9.204, 6.029, 22.648], [2.131, 0.496, 20.571], [2.195, 6.034, 22.65], [3.952, 3.629, 24.659], [9.022, 9.72, 18.833], [2.313, 1.135, 17.087], [0.451, 7.44, 23.134], [0.247, 7.77, 16.82], [5.692, 5.802, 20.517], [2.154, 4.508, 18.967], [0.452, 8.876, 24.66], [7.45, 6.07, 24.6], [4.041, 5.357, 15.78], [2.201, 4.778, 24.232], [7.45, 2.192, 23.134], [0.434, 7.081, 21.099], [7.454, 9.829, 20.814], [0.452, 2.191, 23.133], [5.701, 3.311, 22.838], [6.109, 9.85, 18.704], [5.907, 7.169, 19.025], [0.386, 1.896, 20.959], [5.704, 0.785, 22.652], [9.201, 4.777, 24.233], [0.449, 0.817, 24.604], [0.43, 0.058, 17.21], [9.472, 6.198, 16.842], [0.462, 4.596, 20.812], [7.246, 1.902, 16.944], [2.007, 7.379, 19.067], [5.953, 9.055, 15.744], [9.344, 1.308, 16.573], [6.488, 6.552, 14.604], [4.534, 0.482, 12.996], [10.358, 4.46, 12.509], [2.212, 1.88, 19.134], [3.435, 3.004, 17.154], [2.262, 4.554, 16.545], [5.5, 1.955, 18.982], [7.57, 8.442, 14.572], [4.124, 0.416, 16.811], [5.805, 6.255, 16.466], [3.457, 1.444, 11.559], [4.004, 5.428, 12.647], [3.924, 7.233, 20.87], [9.371, 1.786, 18.748], [3.983, 9.917, 20.557], [3.829, 8.451, 19.086], [6.221, 8.856, 12.994], [7.245, 3.483, 18.575]]}, "structure_after_r2SCAN": {"cell_angstrom": [10.5, 10.5, 30.0], "elements": "O Si O O O O O O O O O O O Si Si Si O O Si Si O O O O Si Si O Si Si O Si O Si O O O O Si O Si Si O O O Si O O O O O Si O O O O O O O Si O Si O Si O O Si Si Si Si O O O O Hf O O O Hf O O O Hf O O Hf O O Hf Hf O O Hf O O O O Hf O O O O Hf Hf O Hf O Hf Hf O Hf O O O Hf O O Hf O O Hf O O O Hf Hf O Hf O O O O Hf Hf O O Hf O O O O O Hf O O Po O O O O Po O O O O O Po O Po O Po Po O O O O Po O Po", "tags": "100110001110111100110010000011100110110001111101011010011110000111001100121121222111221122211111122121222221211212221121221121112212211221112221111111111111111111111111", "positions_angstrom": [[9.005, 9.209, 12.964], [8.002, 7.991, 6.225], [7.133, 3.147, 7.596], [7.934, 6.466, 9.564], [0.748, 4.423, 9.702], [8.863, 3.274, 5.688], [6.727, 7.056, 5.839], [1.797, 2.548, 8.675], [9.476, 5.807, 14.617], [1.403, 6.136, 13.572], [2.086, 6.156, 11.083], [3.029, 1.208, 6.761], [10.436, 1.946, 13.374], [5.816, 10.148, 12.274], [9.846, 2.898, 12.203], [2.663, 6.363, 12.597], [7.755, 9.486, 5.564], [6.931, 1.698, 5.34], [4.693, 4.56, 11.439], [2.241, 8.852, 11.593], [6.109, 5.636, 7.972], [7.339, 0.576, 7.7], [9.557, 6.75, 12.2], [2.779, 5.827, 8.577], [5.842, 5.8, 6.384], [6.678, 1.872, 8.467], [9.803, 2.257, 8.144], [6.895, 0.259, 6.141], [4.531, 8.948, 9.669], [3.035, 7.948, 12.699], [10.322, 5.779, 13.254], [10.271, 7.116, 8.356], [10.006, 3.238, 6.826], [2.481, 2.509, 12.79], [7.036, 2.152, 9.985], [5.298, 10.439, 6.143], [5.774, 5.392, 10.6], [6.923, 2.329, 11.588], [10.113, 4.796, 7.272], [2.876, 5.554, 6.977], [8.895, 7.682, 9.015], [6.894, 0.859, 12.22], [10.361, 2.264, 10.762], [5.256, 9.993, 10.704], [9.645, 8.344, 11.817], [2.131, -0.043, 11.828], [8.03, 8.326, 7.81], [3.454, 4.07, 10.448], [1.516, 6.285, 6.392], [3.073, 8.592, 10.224], [1.429, 2.186, 14.038], [4.183, 9.732, 8.309], [5.501, 3.169, 11.882], [0.881, 2.665, 6.176], [4.234, 6.1, 6.254], [9.058, 8.635, 10.287], [0.722, 8.488, 11.503], [1.823, 0.986, 14.995], [2.228, 5.083, 9.916], [3.01, 3.944, 6.784], [10.464, 6.344, 6.933], [6.355, 4.455, 5.569], [4.367, 0.51, 7.347], [8.229, 3.038, 12.165], [1.466, 3.632, 14.738], [6.341, 6.319, 9.409], [2.219, 2.569, 7.095], [7.271, 3.165, 5.984], [0.336, 2.867, 9.353], [5.509, 7.709, 9.437], [9.401, 7.14, 5.926], [5.075, 1.674, 8.249], [9.377, 4.075, 18.7], [9.194, 9.587, 24.105], [9.283, 6.736, 18.892], [3.906, 4.273, 20.696], [5.694, 8.124, 22.712], [9.256, 5.366, 20.43], [2.194, 0.346, 22.525], [2.195, 2.872, 22.714], [7.444, 0.38, 24.481], [7.552, 7.964, 19.206], [0.47, 9.471, 20.35], [7.24, 4.456, 16.765], [7.443, 7.005, 23.002], [3.942, 5.631, 24.473], [8.109, 9.877, 15.989], [3.875, 2.819, 19.268], [2.194, 9.589, 24.107], [3.945, 8.439, 24.533], [9.192, 0.341, 22.522], [5.827, 0.228, 20.393], [7.48, 1.43, 20.79], [7.818, 7.16, 16.778], [7.518, 6.762, 20.877], [7.391, 4.309, 20.368], [6.027, -0.105, 16.83], [3.944, 0.381, 24.477], [2.194, 8.122, 22.714], [3.963, 1.49, 20.886], [5.695, 5.598, 22.52], [2.058, 5.49, 20.44], [3.944, 1.756, 23.006], [9.194, 2.867, 22.717], [5.694, 4.34, 24.102], [7.441, 3.191, 24.532], [3.942, 7.007, 23.004], [0.414, 2.786, 19.168], [7.443, 8.439, 24.529], [0.411, 8.465, 18.407], [5.374, 4.139, 18.666], [0.445, 3.188, 24.532], [0.79, 2.516, 17.124], [5.695, 9.59, 24.105], [9.196, 8.118, 22.714], [0.441, 5.629, 24.482], [9.153, 0.096, 20.363], [2.287, 9.492, 18.498], [9.197, 5.59, 22.521], [2.148, 0.073, 20.446], [2.188, 5.595, 22.523], [3.945, 3.19, 24.532], [9.046, 9.286, 18.722], [2.286, 0.76, 16.963], [0.444, 7.002, 23.007], [0.256, 7.351, 16.736], [5.673, 5.377, 20.402], [2.149, 4.097, 18.868], [0.445, 8.438, 24.533], [7.443, 5.632, 24.473], [4.016, 5.008, 15.717], [2.194, 4.339, 24.105], [7.443, 1.754, 23.007], [0.416, 6.666, 20.944], [7.444, 9.405, 20.681], [0.444, 1.753, 23.006], [5.694, 2.873, 22.711], [6.098, 9.441, 18.576], [5.863, 6.766, 18.912], [0.379, 1.469, 20.827], [5.697, 0.347, 22.525], [9.194, 4.338, 24.106], [0.442, 0.378, 24.477], [0.435, -0.348, 17.078], [9.398, 5.868, 16.754], [0.444, 4.174, 20.693], [7.258, 1.586, 16.791], [2.037, 6.955, 18.921], [5.876, 8.787, 15.636], [9.354, 0.901, 16.5], [6.45, 6.257, 14.478], [4.534, 0.418, 12.978], [10.402, 4.365, 12.454], [2.202, 1.474, 19.006], [3.423, 2.634, 17.033], [2.267, 4.211, 16.524], [5.505, 1.521, 18.827], [7.505, 8.18, 14.523], [4.092, 0.055, 16.713], [5.786, 5.907, 16.326], [3.475, 1.37, 11.554], [3.991, 5.392, 12.644], [3.913, 6.809, 20.748], [9.346, 1.361, 18.63], [4.0, 9.487, 20.442], [3.85, 8.041, 18.977], [6.255, 8.78, 12.899], [7.228, 3.088, 18.453]]}, "run_times": ["melt and quench of 2 cells with the learned potential PET-MAD, 64 runs (168 atoms): 2,073 to 5,626 s each on 4 vCPUs (AMD EPYC, Intel Xeon).", "r²SCAN relaxation, 128 runs (168 atoms): 518 to 2,267 s each on 16 vCPUs (AMD EPYC, Intel Xeon).", "HSE06 single point, 4 runs (168 atoms): 678 to 897 s each on 16 vCPUs (AMD EPYC)."]}